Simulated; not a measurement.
{"series": "Capture at the levels of K_Ga in β-Ga₂O₃", "what_changes": "the charge", "about": "These values are gathered from the members' own records, and the series may have further members that aren't given here. A pair of members is compared in the methods that have both. The methods disagree on it if two put it in opposite orders, each by more than any stated margin, and it's otherwise too close to tell if one is within that margin. Signs are counted likewise. A percentage is null where the mean size is within the margin. Agreement between methods doesn't show that they're right.", "quantities": [{"quantity": "the level above the valence band, in eV", "methods_and_checks": ["DFT, in supercells of 120 to 224 sites, with the screened hybrid HSE06, r²SCAN with 1/ε∞ of exact exchange (DD-r²SCAN), the middle-range hybrid HISS and plain r²SCAN. Each has its own band edges and its own curves, along the line between the two charges' minima. A small v is a vacancy. HSE06's levels passed their lab check, missing 55 measured ones, mostly in Si, Ge and GaN, by 0.13 eV on average (10% of the gap), while HISS's and r²SCAN's failed it. HSE06's differences within a host missed by 0.14 eV, nearly their own mean size, its only three in oxides were about 0.4 eV too shallow, and no gate oxide or silicon nitride was checked."], "members": [{"member": "(+1/0)", "note": "It lies on site 2 of Ga's 2 kinds (6 O at a mean 2.00 Å in the crystal). Its own record has further notes. Its +1 is a form that was reached from a neighbouring charge, 0.57 eV (14% of the gap) under the search's, and other members may have such a form uncounted. The search for starts, in HSE06 or r²SCAN, met a state well under its own lowest K_Ga(+1), at this charge or another, in which the host had rearranged further or another defect had formed. That state wasn't taken as a start.", "HSE06": 1.08, "DD-r²SCAN": 1.86, "HISS": 1.69}, {"member": "(0/-1)", "note": "It lies on site 2 of Ga's 2 kinds (6 O at a mean 2.00 Å in the crystal). -1 is never the stable charge. Its own record has further notes.", "HSE06": 1.68, "DD-r²SCAN": 2.06, "HISS": 2.19, "r²SCAN": 0.55}, {"member": "(-1/-2)", "note": "It lies on site 2 of Ga's 2 kinds (6 O at a mean 2.00 Å in the crystal). -1 is never the stable charge. Its own record has further notes.", "HSE06": 1.6, "DD-r²SCAN": 2.39, "HISS": 2.21, "r²SCAN": 0.87}]}, {"quantity": "the mean of the two charges' relaxation energies, in eV", "methods_and_checks": ["DFT, in supercells of 120 to 224 sites, with the screened hybrid HSE06, r²SCAN with 1/ε∞ of exact exchange (DD-r²SCAN), the middle-range hybrid HISS and plain r²SCAN. Each has its own band edges and its own curves, along the line between the two charges' minima. A small v is a vacancy. These missed their lab check: 20 in HSE06, mostly in GaN, were too large by 0.17 eV on average (53% of their mean), as an offset and not a factor, though changes within a host were good to 28%."], "members": [{"member": "(+1/0)", "note": "It lies on site 2 of Ga's 2 kinds (6 O at a mean 2.00 Å in the crystal). Its own record has further notes. Its +1 is a form that was reached from a neighbouring charge, 0.57 eV (14% of the gap) under the search's, and other members may have such a form uncounted. r²SCAN's rests on an extended curve.", "HSE06": 1.18, "DD-r²SCAN": 1.31, "HISS": 1.37, "r²SCAN": 0.87}, {"member": "(0/-1)", "note": "It lies on site 2 of Ga's 2 kinds (6 O at a mean 2.00 Å in the crystal). -1 is never the stable charge. Its own record has further notes. HSE06's, DD-r²SCAN's, HISS's and r²SCAN's rest on an extended curve.", "HSE06": 3.41, "DD-r²SCAN": 3.87, "HISS": 4.26, "r²SCAN": 2.5}, {"member": "(-1/-2)", "note": "It lies on site 2 of Ga's 2 kinds (6 O at a mean 2.00 Å in the crystal). -1 is never the stable charge. Its own record has further notes.", "HSE06": 1.15, "DD-r²SCAN": 1.31, "HISS": 1.36, "r²SCAN": 0.78}], "agreement": {"margin": 0.03, "all methods": {"on_each_member's_sign": {"agree": 3, "disagree": 0}, "on_each_pair's_order": {"disagree": 0}}, "DD-r²SCAN against HSE06": {"on_each_member's_sign": {"agree": 3, "disagree": 0}, "on_each_pair's_order": {"disagree": 0}, "mean_difference": 0.25, "mean_absolute_difference_as_percent_of_the_mean_size": 13.1, "mean_absolute_difference_in_changes_between_members_as_percent_of_their_mean_size": 14.6}, "HISS against HSE06": {"on_each_member's_sign": {"agree": 3, "disagree": 0}, "on_each_pair's_order": {"disagree": 0}, "mean_difference": 0.417, "mean_absolute_difference_as_percent_of_the_mean_size": 21.8, "mean_absolute_difference_in_changes_between_members_as_percent_of_their_mean_size": 29.2}, "r²SCAN against HSE06": {"on_each_member's_sign": {"agree": 3, "disagree": 0}, "on_each_pair's_order": {"disagree": 0}, "mean_absolute_difference_as_percent_of_the_mean_size": 27.7, "mean_absolute_difference_in_changes_between_members_as_percent_of_their_mean_size": 26.5}}}, {"quantity": "the classical barrier to capturing an electron, in eV, where the level is in the gap and the curves give one under 2.5", "methods_and_checks": ["DFT, in supercells of 120 to 224 sites, with the screened hybrid HSE06, r²SCAN with 1/ε∞ of exact exchange (DD-r²SCAN), the middle-range hybrid HISS and plain r²SCAN. Each has its own band edges and its own curves, along the line between the two charges' minima. A small v is a vacancy. These missed their lab check: half of 16 in HSE06 were 0.12 to 2.3 eV where the measured activation energy is under 0.09, so a high one doesn't show that the real capture is slow."], "members": [{"member": "(+1/0)", "note": "It lies on site 2 of Ga's 2 kinds (6 O at a mean 2.00 Å in the crystal). Its own record has further notes. Its +1 is a form that was reached from a neighbouring charge, 0.57 eV (14% of the gap) under the search's, and other members may have such a form uncounted."}, {"member": "(0/-1)", "note": "It lies on site 2 of Ga's 2 kinds (6 O at a mean 2.00 Å in the crystal). -1 is never the stable charge. Its own record has further notes. HSE06's is 0.1 to 0.3, by where the extension begins. DD-r²SCAN's rests on an extended curve."}, {"member": "(-1/-2)", "note": "It lies on site 2 of Ga's 2 kinds (6 O at a mean 2.00 Å in the crystal). -1 is never the stable charge. Its own record has further notes."}]}, {"quantity": "the classical barrier to capturing a hole, in eV, where the level is in the gap and the curves give one under 2.5", "methods_and_checks": ["DFT, in supercells of 120 to 224 sites, with the screened hybrid HSE06, r²SCAN with 1/ε∞ of exact exchange (DD-r²SCAN), the middle-range hybrid HISS and plain r²SCAN. Each has its own band edges and its own curves, along the line between the two charges' minima. A small v is a vacancy. These missed their lab check: half of 16 in HSE06 were 0.12 to 2.3 eV where the measured activation energy is under 0.09, so a high one doesn't show that the real capture is slow."], "members": [{"member": "(+1/0)", "note": "It lies on site 2 of Ga's 2 kinds (6 O at a mean 2.00 Å in the crystal). Its own record has further notes. Its +1 is a form that was reached from a neighbouring charge, 0.57 eV (14% of the gap) under the search's, and other members may have such a form uncounted. HSE06's, DD-r²SCAN's, HISS's and r²SCAN's rest on an extended curve.", "HSE06": 0.0, "DD-r²SCAN": 0.09, "HISS": 0.03, "r²SCAN": 0.04}, {"member": "(0/-1)", "note": "It lies on site 2 of Ga's 2 kinds (6 O at a mean 2.00 Å in the crystal). -1 is never the stable charge. Its own record has further notes."}, {"member": "(-1/-2)", "note": "It lies on site 2 of Ga's 2 kinds (6 O at a mean 2.00 Å in the crystal). -1 is never the stable charge. Its own record has further notes. HSE06's, DD-r²SCAN's, HISS's and r²SCAN's rest on an extended curve.", "HSE06": 0.08, "r²SCAN": 0.08}]}]}